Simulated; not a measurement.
{"formula": "PbS", "space_group": "Fm-3m", "property": "point defect", "of": {"defect": "F on S's site"}, "method": {"name": "HSE06 supercell at one k-point, with the atoms relaxed from where r²SCAN+rVV10 left them after a search in PBEsol, and corrected for its size, with r²SCAN+rVV10's changes of energy in a larger supercell of 128 atoms", "program": "VASP 6.6.1, with our DFT code for the band gap and the permittivities, and pydefect 0.10.1 for the correction", "known_error": "Twenty donors' levels were 0.13 eV from measured ones on average, but the eight deeper than 0.1 eV were 0.3 off and the worst 1.2; those tests had no larger supercell and no relaxation in the hybrid."}, "notes": ["Charges from +1 to −1 were calculated, in a supercell of 54 atoms whose images lie 12.6 Å apart. There, at one mean-value k-point, away from Γ, VASP relaxed seven defect structures with PBEsol, and then, with r²SCAN+rVV10, the best at each charge that the defect held. A relaxation stops, often at its first step in the second functional, once it is predicted to gain under 4 meV more in the first or 8 meV in the second, and that gain is counted. One that runs out of steps may have up to 50 meV left. The size correction (after Kumagai and Oba) uses a static permittivity of over 200.", "A DX centre isn't ruled out, since the search has missed that deep state of charge −1 in other such donors. Only the nearest neighbours are listed, so longer bonds may be left out.", "A shallow level's depth isn't the hybrid's own, since the model takes its mass and permittivity from the study in r²SCAN.", "The remaining notes are on the crystal's structure and ground state.", "The ground state's two gaps alone don't show whether spin–orbit coupling has inverted the bands.", "Without spin–orbit coupling, the gap in r²SCAN+rVV10 of a compound of Pb, Bi or Po can be far wider than the real one, as it is in PbTe and Bi₂Te₃.", "With spin–orbit coupling a gap in r²SCAN+rVV10 is usually too narrow, unless the bands are inverted, so it needn't be nearer the real one than the gap without."], "caution": "Some of these results are doubtful; see the notes after them.", "values": {"host_band_gap_eV": 0.81, "stable_charges": [1, 0], "further_charges_may_be_stable": true, "transition_levels": [{"charges": "+1/0", "above_valence_band_eV": 0.81, "below_conduction_band_eV": 0.0, "kind": "shallow donor"}]}, "structure": {"cell": {"a": 5.941}, "sites": [["Pb", "4a", 0, 0, 0], ["S", "4b", 0.5, 0.5, 0.5]], "relaxed_in": "r²SCAN+rVV10", "starting_structure": "a measured one from the Crystallography Open Database"}, "ground_state": {"method": "r²SCAN+rVV10", "program": "our DFT code", "energy_above_hull_meV_per_atom": 0, "magnetic_order": "none"}, "notes_on_the_results": {"notes": ["VASP then relaxed the perfect cell and two of the defect's structures in HSE06, on the same lattice but without dispersion forces. The perfect cell's atoms hardly moved. The valence-band top is the perfect cell's highest level, moved by r²SCAN's step from its k-point to the true top, and the gap of 0.8 eV is HSE06's by our DFT code. These values leave out spin–orbit coupling, which narrows the ground state's gap by 0.48 eV.", "With r²SCAN+rVV10, VASP also relaxed the states that are stable or nearly so in a larger supercell, of 128 atoms whose images lie 16.8 Å apart, and corrected them likewise. That changed their energies by −0.06 eV at +1. HSE06 wasn't run in that cell, and its energies at those charges are given the same changes.", "As the Fermi level rises through the gap, the defect's charge goes from +1 to 0. (+1/0) is shallow: no deeper state of its electron was found, and a hydrogen-like model with a calculated band mass of 0.19 free-electron masses binds it by under 0.01 eV. No negative state was found to be stable in the gap.", "Counting from the valence-band top, the study from r²SCAN+rVV10's energies, in the same gap, has (+1/0) shallow, under 0.01 eV from the conduction-band bottom by a hydrogen-like model.", "At a charge of +1, it has 3 Pb at 2.53 to 2.74 Å, where S had 6 Pb at 2.97 Å, and lies 0.7 Å off the site.", "In HSE06 some of the charge is in a band at a charge of 0, so that state is left out.", "The defect's own relaxation in HSE06 gained 0.03 eV at +1.", "These further numbers aren't settled. A state at a charge of 0 isn't counted, since some of the charge is in a band. If it is counted, then by HSE06's own states, at +1 and 0, (+1/0) lies 0.21 eV inside the conduction band. The energy of so spread an electron depends on the cell. At its one k-point, the perfect crystal's lowest empty level lies 0.42 eV above the conduction-band bottom, and the electron gains up to 0.09 eV by exchange with itself."]}, "run_times": {"this_property": ["Our DFT code, r²SCAN single point, 2 runs (2 atoms): 3 s (6×6×6 k-mesh) and 3 s (9×9×9 k-mesh) on 4 vCPUs.", "Our DFT code, r²SCAN single point with band energies, 3 runs (2 atoms): from 2 s (432 k-points, bands at 12 k-points) to 4 s (7×7×7 k-mesh, bands at 4 k-points) on 4 vCPUs (AMD EPYC), summing to 10 s.", "Our DFT code, HSE06 single point with band energies (2 atoms, 7×7×7 k-mesh, bands at 1 k-point): 10 s on 16 vCPUs (AMD EPYC).", "Our DFT code, r²SCAN DFPT Γ-point phonons, permittivity and Born charges with their ground state (2 atoms, 9×9×9 k-mesh, 9×9×9 k-mesh for the density and further k-points of its own for the field's response): 24 s on 4 vCPUs (AMD EPYC).", "Our DFT code, r²SCAN DFPT Γ-point phonons with their ground state (2 atoms, 14×14×14 k-mesh): 8 s on 16 vCPUs (AMD EPYC).", "pydefect, finite-size charge corrections, 8 runs: 1 to 3 s each on 4 vCPUs, summing to 15 s.", "Its runs, timed or not, include those on the perfect crystal, and the semilocal search for the defect's structures."]}}